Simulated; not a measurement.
{"formula": "Y5Al2Sb2", "space_group": "Cmce", "property": "orbital make-up of the electronic states", "method": {"name": "r²SCAN+rVV10, with Löwdin's projections of the states", "program": "our DFT code", "known_error": "In our tests on 61 crystals, our DFT code and VASP agreed within 0.05 eV on a centre and 1 point on a share nine times in ten, but another choice of orbitals often changes a share by 10 to 60% of itself, and typically moves a centre by 0.1 eV, or by 0.3 for an early metal's d and 0.7 for a metal's p."}, "notes": ["Our DFT code projects the states on free atoms' orbitals, made orthogonal by Löwdin's method, and our own script averages over energy, so counts and shares are approximate.", "A shell's centre is the mean energy of the middle 80% of its filled states, over all its element's atoms, and its marks are the means around their 10% and 90% points. Its count includes its share of the bonds, so a formally empty shell has one too.", "Energies are from the Fermi level, and states are counted down to −17 eV. A shell may have gaps between its marks, so its centre is a mean and needn't be a level. Weight in a distant band can pull a mark far out, and the centre too.", "Densities of states are of both spins, and are converged to about 5%, except beside narrow peaks and in dips. Those at the Fermi level are averaged over about 0.1 eV, so beside a steep edge they take in its tail.", "The rest of the states lies in shells that aren't named, such as most elements' outer s, or in no orbital, as between the atoms. Most metals' empty p shells aren't projected on, so their neighbours' counts and shares take in part of that weight.", "The d shell of Y is wide enough to take in part of the neighbours' states, so its weight in the filled states and at the Fermi level can be too high.", "These states are calculated without spin–orbit coupling, which would split Sb 5p."], "caution": "The crystal's structure or ground state is in some doubt; see the notes after the results.", "values": {"filled_shells": {"Y 4d": {"electrons_per_atom": 2.0, "centre_eV": -2.02, "lower_mark_eV": null, "upper_mark_eV": -0.5}, "Al 3p": {"electrons_per_atom": 2.6, "centre_eV": -1.64, "lower_mark_eV": -4.3, "upper_mark_eV": -0.7}, "Sb 5s": {"electrons_per_atom": 1.5, "centre_eV": -9.68, "lower_mark_eV": -10.1, "upper_mark_eV": -8.4}, "Sb 5p": {"electrons_per_atom": 3.9, "centre_eV": -2.84, "lower_mark_eV": -4.1, "upper_mark_eV": -1.5}}, "states_at_the_fermi_level_per_eV_per_atom": 0.41, "mean_states_per_eV_per_atom_in_ranges_from_the_fermi_level": {"−1.5 to 0 eV": 0.63, "−0.3 to 0 eV": 0.3, "0 to 0.3 eV": 0.94, "0 to 1.5 eV": 0.71}, "shares_at_the_fermi_level_percent": {"Y 4d": 86, "Al 3p": 6, "Sb 5p": 2, "the rest": 6}, "states_at_the_fermi_level_per_eV_per_atom_of_its_element": {"Y 4d": 0.64, "Al 3p": 0.11, "Sb 5s": 0.005, "Sb 5p": 0.033}}, "structure": {"cell": {"a": 15.434, "b": 7.979, "c": 7.976}, "sites": [["Y", "4a", 0, 0, 0], ["Y", "16g", 0.1331, 0.1707, 0.3314], ["Al", "8f", 0, 0.121, 0.6204], ["Sb", "8d", 0.2045, 0, 0]], "relaxed_in": "r²SCAN+rVV10", "starting_structure": "a calculated one from the Alexandria database"}, "ground_state": {"method": "r²SCAN+rVV10", "program": "our DFT code", "energy_above_hull_meV_per_atom": 0, "magnetic_order": "ferromagnetic", "kind_of_order_is_decided_in_this_method": false}, "notes_on_the_results": {"notes": ["Part of Y 4d lies far down, among the s bands, which pull its lower mark down to −5.6 eV, so that isn't given as a value.", "Within 1.5 eV of the Fermi level the density of states, per eV and atom and averaged over about 0.1 eV, is highest (1.22) at −0.80 eV. It stays above half of that from −1.43 to −0.58 eV. Within 1.5 eV of the Fermi level it is lowest (0.19) at −0.40 eV.", "The remaining notes are on the crystal's structure and ground state.", "The magnetic order is undecided, since the lowest states are too close to rank with confidence. DFT often gives a metal weak moments that the real one lacks, so this one's may not be real."]}, "run_times": {"this_property": ["Our DFT code, r²SCAN+rVV10 single point with density of states (18 atoms, 5×5×5 k-mesh, 900-point k-mesh for the density of states, spin-polarised): 2.4 min on 16 vCPUs (AMD EPYC)."]}}